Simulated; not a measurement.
{"formula": "K5SbO4F2", "space_group": "Amm2", "property": "refractive index and optical absorption", "method": {"name": "r²SCAN by independent particles, moved to HSE06's gap, without excitons, local fields, phonons or spin–orbit coupling", "program": "dft", "known_error": "In our tests on 54 crystals with direct gaps over 1.2 eV, it missed the refractive index measured below the gap by 3% on average, while Abbe numbers were about a quarter too high, and absorption near the edge was often only half the measured."}, "notes": ["If p, d or f levels of Sb form a band edge, spin–orbit coupling mixes them, which can brighten a weak or forbidden transition, though not one that parity forbids, and can shrink the spread between polarisations.", "The remaining notes are on the crystal's structure and ground state.", "The gap in r²SCAN is typically 20 to 30% too narrow, by our tests."], "values": {"refractive_index_at_long_wavelengths": 1.54, "electronic_permittivity": 2.37, "refractive_index_at_589_nm": 1.56, "birefringence_at_long_wavelengths": 0.004, "birefringence_at_589_nm": 0.005, "abbe_number": 40, "onset_of_direct_absorption_at_1_per_μm_eV": 5.1, "onset_above_band_gap_eV": 0.27, "onset_of_direct_absorption_at_10_per_μm_eV": 5.44, "direct_absorption_at_589_nm_per_μm": 0, "efficiency_of_an_ideal_solar_cell_0.5_μm_thick_by_direct_absorption_percent": 0.0}, "structure": {"cell": {"a": 7.67, "b": 10.046, "c": 6.266}, "sites": [["K", "2a", 0, 0, 0], ["K", "8f", 0.2565, 0.186, 0.4917], ["Sb", "2b", 0.5, 0, 0.0019], ["O", "4c", 0.3016, 0, 0.1798], ["O", "4e", 0.5, 0.1511, 0.8222], ["F", "4d", 0, 0.207, 0.7585]], "relaxed_in": "r²SCAN", "starting_structure": "a calculated one from the Alexandria database"}, "ground_state": {"method": "r²SCAN", "program": "dft", "energy_above_hull_meV_per_atom": 30, "magnetic_order": "none"}, "notes_on_the_results": {"notes": ["Every transition is moved up by 1.14 eV, which makes the least direct gap 4.82 eV, as in HSE06. That is also its band gap.", "The transition across r²SCAN's least direct gap, at Γ, is weak: its Kane energy 2|p|²/m is 0.08 eV, as a mean over polarisations (0.23 along a, 0.00 along b and 0.00 along c). The first transition at that point whose mean Kane energy is 1 eV or more lies 0.28 eV higher.", "Some polarisation reaches 1 per μm at 5.00 eV, and at 5.30 eV all of them do, a spread of 0.30 eV. By axis, it is first reached at 5.30 eV along a, 5.00 eV along b and 5.22 eV along c.", "Up to 12 eV, the mean ε₂, smoothed by 0.1 eV, has peaks of 1.7 at 6.4 eV, 1.8 at 8.7 eV, 1.7 at 10.0 eV and 2.3 at 11.2 eV.", "The onsets share the error of HSE06's gap. In our tests on crystals other than halides to which it gave 4 to 6 eV, HSE06 missed 14 measured band gaps by 0.4 eV on average, nearly always too narrow, and 28 edges of absorption by as much, either way."]}, "run_times": {"this_property": ["HSE06 single point with band energies (12 atoms, 24 k-points, bands at 2 k-points): 26 s on 16 vCPUs (Intel Xeon).", "r²SCAN single point with independent-particle optics (12 atoms, 72 k-points, 36-point k-mesh for the optics, 96 bands, k·p interpolation between the k-points): 64 s on 4 vCPUs (Intel Xeon).", "r²SCAN single point with independent-particle optics (12 atoms, 72 k-points, 1 k-point for the optics, 25 empty bands): 33 s on 4 vCPUs (Intel Xeon).", "Together these used 13 vCPU-minutes."]}}